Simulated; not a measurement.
{"formula": "Ca3TeS2", "space_group": "Immm", "property": "spin–orbit splittings at the band edges", "method": {"name": "r²SCAN with spin–orbit coupling", "program": "dft", "known_error": "In our tests on 11 semiconductors with no atom heavier than tellurium, r²SCAN's split-off energies were typically 5% under the measured ones (in Carrier and Wei, arXiv:cond-mat/0403409), while its gaps are usually too narrow, and its spin splittings have had only one test against measurement (Sakano et al., arXiv:1205.3005)."}, "notes": ["The bands, and so the gap, were made self-consistent with spin–orbit coupling, with no atom moved.", "The crystal has an inversion, which with time reversal keeps every level twofold, so no band's spins are split.", "Coordinates of k are in the reciprocal axes of the conventional cell.", "The remaining notes are on the crystal's structure and ground state.", "The gap in r²SCAN+rVV10 is typically 20 to 30% too narrow, by our tests."], "caution": "Some of these results are doubtful; see the notes after them.", "values": {"r²SCAN_gap_without_the_coupling_eV": 1.97, "r²SCAN_gap_with_the_coupling_eV": 1.89, "valence_top_at": "Γ", "conduction_bottom_at": "zone-boundary point k = (0.5, 0, 0.5)", "valence_spin_splitting_meV": 0, "valence_spin_splitting_coefficient_α_eV_Å": 0, "conduction_spin_splitting_meV": 0, "conduction_spin_splitting_coefficient_α_eV_Å": 0}, "structure": {"cell": {"a": 4.148, "b": 5.966, "c": 12.539}, "sites": [["Ca", "2a", 0, 0, 0], ["Ca", "4i", 0, 0, 0.3163], ["Te", "2d", 0.5, 0, 0.5], ["S", "4j", 0.5, 0, 0.165]], "relaxed_in": "r²SCAN+rVV10", "starting_structure": "a calculated one from the Alexandria database"}, "ground_state": {"method": "r²SCAN+rVV10", "program": "dft", "energy_above_hull_meV_per_atom": 65, "magnetic_order": "none"}, "notes_on_the_results": {"notes": ["Without the coupling, the valence edge at Γ has three levels within 535 meV. With it, the second pair of levels there lies 439 meV lower than the first, and the third 808 meV lower. The closest fit to one threefold level has a split-off energy of 464 meV. That doesn't count as a value, since levels so far apart may be unrelated, and fit by chance.", "Without the coupling, the conduction edge isn't a threefold level that lies clear of the other bands, so it gets no split-off energy."]}, "run_times": {"this_property": ["r²SCAN single point, 2 runs (6 atoms): 6 s (64 k-points) and 9 s (243 k-points) on 4 vCPUs (AMD EPYC).", "r²SCAN single point with band energies, 2 runs (6 atoms, 64 k-points): 7 s (bands at 24 k-points) and 11 s (bands at 79 k-points) on 4 vCPUs (AMD EPYC).", "r²SCAN+SOC single point with band energies (6 atoms, 64 k-points, with a search for the band edges over many further k-points): 8 s on 16 vCPUs (AMD EPYC).", "Together these used 4.3 vCPU-minutes."]}}